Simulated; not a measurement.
{"material": "amorphous Zr₀.₉Sn₀.₁O₂ on 4H-SiC", "family": "amorphous insulators on GaN and silicon carbide", "design": {"channel": "4H-SiC", "host": "Zr", "guest": "Sn", "share": 0.1, "nitrogen": 0}, "what": "one periodic stack of partly crystallised Zr₀.₉Sn₀.₁O₂ and 4H-SiC(0001), with two interfaces", "formula": "Sn3Zr28C120H24O74Si120", "method": "Quenched from the melt with the learned potential PET-MAD, and partly relaxed in r²SCAN with the channel's inner planes held. The barriers use this stack's line-up, HSE06 edges for the channel, and dielectric-dependent PBE0 edges for the vibrating glass. The channel is two mirrored halves, whose backs are capped with hydrogen and face each other across a gap.", "check_against_measurements": {"summary": "Barriers for holes were compared with 18 photoemission values from three groups, mostly of simple oxides on GaN. A change of insulator within one group's values was 0.63 eV off, against 1.03 eV for predicting no change, but among the metal oxides alone it was hardly better than predicting no change. Barriers for electrons failed the same check (1.6 eV off, no better than no change), and oxynitrides, the interface's own dipole and the other properties are unchecked.", "properties": {"barrier for holes": {"bar": "missed, with an error in a change of 0.63 eV, where 0.5 was allowed and predicting no change gives 1.03", "least_change_taken_as_resolved": "0.65 eV"}}, "failed": {"barrier for electrons": "an error in a change of 1.63 eV, against a bar of 0.50 and 1.60 for predicting no change"}}, "known_limit": "Against 12 measured cases on GaN and SiC, ten of this method's conduction edges were within about 0.8 eV, as often high as low. MgO's was about 3 eV too low, and that of an oxide of Al and Ti 1.5 eV too high. So a change in the barrier for electrons between insulators was no better than predicting none.", "caveats": ["By our own rule, a cell is partly crystallised if its cations' strongest Bragg peak is over half a perfect crystal's. Glassy ones have 0.15 to 0.4 of it, and some lie between.", "The hybrid's gaps of these glasses can miss those of real films by about 2 eV either way. Silica's is 9.9 eV against a measured 8.9 (Afanas'ev and Stesmans, 2000), and MgO's barriers on GaN are 2.3 eV for holes and 0.1 for electrons, against a measured 1.2 and 2.8 (Supardan and colleagues, 2019)."], "quench_ps": 13.8, "partly_crystallised": true, "strongest_bragg_peak_of_the_cations": 0.587, "barriers_ev": {"electrons": -0.008, "holes": 2.023}, "r2scan_gap_at_one_k_point_ev": 1.842, "largest_force_left_ev_angstrom": 0.663, "structure_from_learned_potential": {"lattice_angstrom": [[9.228, 5.328, 0.0], [-9.228, 5.328, 0.0], [0.0, 0.0, 43.908]], "sites_fractional": [["Si", 0.0035, 0.5048, 0.6236], ["Si", 0.1714, 0.8372, 0.6252], ["Si", 0.0003, 0.0033, 0.6251], ["Si", 0.1706, 0.3356, 0.6239], ["Si", 0.3351, 0.6705, 0.6229], ["Si", 0.3364, 0.1737, 0.6243], ["Si", 0.5038, 0.5079, 0.6244], ["Si", 0.6658, 0.8365, 0.6239], ["Si", 0.5028, 0.0071, 0.6259], ["Si", 0.6709, 0.3383, 0.6252], ["Si", 0.8311, 0.6677, 0.6259], ["Si", 0.8354, 0.1712, 0.6251], ["C", 0.1687, 0.6708, 0.6092], ["C", 0.3366, 0.0056, 0.6103], ["C", 0.1675, 0.1684, 0.6097], ["C", 0.3352, 0.5024, 0.6093], ["C", 0.501, 0.8398, 0.6097], ["C", 0.5047, 0.3397, 0.6103], ["C", 0.6686, 0.6716, 0.6092], ["C", 0.8341, 0.0039, 0.61], ["C", 0.669, 0.171, 0.6105], ["C", 0.8352, 0.5034, 0.61], ["C", 0.0013, 0.8352, 0.6114], ["C", 0.0029, 0.3356, 0.6099], ["Si", 0.1668, 0.6675, 0.5668], ["Si", 0.334, 0.0009, 0.5674], ["Si", 0.1665, 0.1666, 0.567], ["Si", 0.3336, 0.5001, 0.5668], ["Si", 0.5002, 0.835, 0.567], ["Si", 0.5011, 0.3346, 0.5673], ["Si", 0.667, 0.6674, 0.5669], ["Si", 0.8334, 0.0007, 0.5672], ["Si", 0.6668, 0.1672, 0.5674], ["Si", 0.8333, 0.5005, 0.5672], ["Si", 1.0, 0.8334, 0.5678], ["Si", 0.0003, 0.3333, 0.5671], ["C", 0.1667, 0.5, 0.5526], ["C", 0.3333, 0.8333, 0.5526], ["C", 0.1667, 1.0, 0.5526], ["C", 0.3333, 0.3333, 0.5526], ["C", 0.5, 0.6667, 0.5526], ["C", 0.5, 0.1667, 0.5526], ["C", 0.6667, 0.5, 0.5526], ["C", 0.8333, 0.8333, 0.5526], ["C", 0.6667, 1.0, 0.5526], ["C", 0.8333, 0.3333, 0.5526], ["C", 0.0, 0.6667, 0.5526], ["C", 0.0, 0.1667, 0.5526], ["Si", 0.1667, 0.5, 0.5094], ["Si", 0.3333, 0.8333, 0.5094], ["Si", 0.1667, 1.0, 0.5094], ["Si", 0.3333, 0.3333, 0.5094], ["Si", 0.5, 0.6667, 0.5094], ["Si", 0.5, 0.1667, 0.5094], ["Si", 0.6667, 0.5, 0.5094], ["Si", 0.8333, 0.8333, 0.5094], ["Si", 0.6667, 1.0, 0.5094], ["Si", 0.8333, 0.3333, 0.5094], ["Si", 0.0, 0.6667, 0.5094], ["Si", 0.0, 0.1667, 0.5094], ["C", 0.1667, 0.6667, 0.4951], ["C", 0.3333, 0.0, 0.4951], ["C", 0.1667, 0.1667, 0.4951], ["C", 0.3333, 0.5, 0.4951], ["C", 0.5, 0.8333, 0.4951], ["C", 0.5, 0.3333, 0.4951], ["C", 0.6667, 0.6667, 0.4951], ["C", 0.8333, 0.0, 0.4951], ["C", 0.6667, 0.1667, 0.4951], ["C", 0.8333, 0.5, 0.4951], ["C", 0.0, 0.8333, 0.4951], ["C", 0.0, 0.3333, 0.4951], ["Si", 0.1667, 0.6667, 0.4521], ["Si", 0.3333, 0.0, 0.4521], ["Si", 0.1667, 0.1667, 0.4521], ["Si", 0.3333, 0.5, 0.4521], ["Si", 0.5, 0.8333, 0.4521], ["Si", 0.5, 0.3333, 0.4521], ["Si", 0.6667, 0.6667, 0.4521], ["Si", 0.8333, 0.0, 0.4521], ["Si", 0.6667, 0.1667, 0.4521], ["Si", 0.8333, 0.5, 0.4521], ["Si", 0.0, 0.8333, 0.4521], ["Si", 0.0, 0.3333, 0.4521], ["C", 1.0, 0.5, 0.4379], ["C", 0.1667, 0.8333, 0.4379], ["C", 0.0, 0.0, 0.4379], ["C", 0.1667, 0.3333, 0.4379], ["C", 0.3333, 0.6667, 0.4379], ["C", 0.3333, 0.1667, 0.4379], ["C", 0.5, 0.5, 0.4379], ["C", 0.6667, 0.8333, 0.4379], ["C", 0.5, 1.0, 0.4379], ["C", 0.6667, 0.3333, 0.4379], ["C", 0.8333, 0.6667, 0.4379], ["C", 0.8333, 0.1667, 0.4379], ["Si", 1.0, 0.5, 0.3947], ["Si", 0.1667, 0.8333, 0.3947], ["Si", 0.0, 0.0, 0.3947], ["Si", 0.1667, 0.3333, 0.3947], ["Si", 0.3333, 0.6667, 0.3947], ["Si", 0.3333, 0.1667, 0.3947], ["Si", 0.5, 0.5, 0.3947], ["Si", 0.6667, 0.8333, 0.3947], ["Si", 0.5, 1.0, 0.3947], ["Si", 0.6667, 0.3333, 0.3947], ["Si", 0.8333, 0.6667, 0.3947], ["Si", 0.8333, 0.1667, 0.3947], ["C", 0.1667, 0.6667, 0.3804], ["C", 0.3333, 0.0, 0.3804], ["C", 0.1667, 0.1667, 0.3804], ["C", 0.3333, 0.5, 0.3804], ["C", 0.5, 0.8333, 0.3804], ["C", 0.5, 0.3333, 0.3804], ["C", 0.6667, 0.6667, 0.3804], ["C", 0.8333, 0.0, 0.3804], ["C", 0.6667, 0.1667, 0.3804], ["C", 0.8333, 0.5, 0.3804], ["C", 0.0, 0.8333, 0.3804], ["C", 0.0, 0.3333, 0.3804], ["H", 0.1667, 0.6667, 0.356], ["H", 0.3333, 0.0, 0.356], ["H", 0.1667, 0.1667, 0.356], ["H", 0.3333, 0.5, 0.356], ["H", 0.5, 0.8333, 0.356], ["H", 0.5, 0.3333, 0.356], ["H", 0.6667, 0.6667, 0.356], ["H", 0.8333, 0.0, 0.356], ["H", 0.6667, 0.1667, 0.356], ["H", 0.8333, 0.5, 0.356], ["H", 0.0, 0.8333, 0.356], ["H", 0.0, 0.3333, 0.356], ["Si", 0.9989, 0.5017, 0.9999], ["Si", 0.1666, 0.8363, 0.0], ["Si", 0.9975, 0.0023, 0.9988], ["Si", 0.163, 0.3323, 0.999], ["Si", 0.3352, 0.6689, 0.9997], ["Si", 0.335, 0.1714, 0.9982], ["Si", 0.498, 0.5012, 0.9992], ["Si", 0.6652, 0.8325, 0.9983], ["Si", 0.4989, 0.0026, 0.9995], ["Si", 0.6666, 0.3361, 0.9994], ["Si", 0.8331, 0.6688, 0.0002], ["Si", 0.8318, 0.1708, 0.0002], ["C", 0.1673, 0.6683, 0.014], ["C", 0.3326, 0.0034, 0.014], ["C", 0.1663, 0.1679, 0.0133], ["C", 0.3308, 0.5, 0.0137], ["C", 0.5002, 0.8351, 0.0138], ["C", 0.5006, 0.3362, 0.0139], ["C", 0.6652, 0.6672, 0.014], ["C", 0.8306, 0.0012, 0.0135], ["C", 0.6651, 0.1692, 0.0142], ["C", 0.833, 0.5012, 0.0144], ["C", 0.9999, 0.8366, 0.0141], ["C", 0.9997, 0.3358, 0.0146], ["Si", 0.1669, 0.6668, 0.0571], ["Si", 0.3331, 0.0009, 0.0569], ["Si", 0.1668, 0.1668, 0.0566], ["Si", 0.3327, 0.4998, 0.0569], ["Si", 0.5002, 0.8336, 0.0569], ["Si", 0.5002, 0.3339, 0.0569], ["Si", 0.6662, 0.6667, 0.0569], ["Si", 0.8326, 0.9999, 0.0567], ["Si", 0.6663, 0.1671, 0.0571], ["Si", 0.8331, 0.4999, 0.0572], ["Si", 0.0002, 0.8343, 0.057], ["Si", 0.0002, 0.3339, 0.0573], ["C", 0.1667, 0.5, 0.0716], ["C", 0.3333, 0.8333, 0.0716], ["C", 0.1667, 1.0, 0.0716], ["C", 0.3333, 0.3333, 0.0716], ["C", 0.5, 0.6667, 0.0716], ["C", 0.5, 0.1667, 0.0716], ["C", 0.6667, 0.5, 0.0716], ["C", 0.8333, 0.8333, 0.0716], ["C", 0.6667, 1.0, 0.0716], ["C", 0.8333, 0.3333, 0.0716], ["C", 0.0, 0.6667, 0.0716], ["C", 0.0, 0.1667, 0.0716], ["Si", 0.1667, 0.5, 0.1147], ["Si", 0.3333, 0.8333, 0.1147], ["Si", 0.1667, 1.0, 0.1147], ["Si", 0.3333, 0.3333, 0.1147], ["Si", 0.5, 0.6667, 0.1147], ["Si", 0.5, 0.1667, 0.1147], ["Si", 0.6667, 0.5, 0.1147], ["Si", 0.8333, 0.8333, 0.1147], ["Si", 0.6667, 1.0, 0.1147], ["Si", 0.8333, 0.3333, 0.1147], ["Si", 0.0, 0.6667, 0.1147], ["Si", 0.0, 0.1667, 0.1147], ["C", 0.1667, 0.6667, 0.1291], ["C", 0.3333, 0.0, 0.1291], ["C", 0.1667, 0.1667, 0.1291], ["C", 0.3333, 0.5, 0.1291], ["C", 0.5, 0.8333, 0.1291], ["C", 0.5, 0.3333, 0.1291], ["C", 0.6667, 0.6667, 0.1291], ["C", 0.8333, 0.0, 0.1291], ["C", 0.6667, 0.1667, 0.1291], ["C", 0.8333, 0.5, 0.1291], ["C", 0.0, 0.8333, 0.1291], ["C", 0.0, 0.3333, 0.1291], ["Si", 0.1667, 0.6667, 0.172], ["Si", 0.3333, 0.0, 0.172], ["Si", 0.1667, 0.1667, 0.172], ["Si", 0.3333, 0.5, 0.172], ["Si", 0.5, 0.8333, 0.172], ["Si", 0.5, 0.3333, 0.172], ["Si", 0.6667, 0.6667, 0.172], ["Si", 0.8333, 0.0, 0.172], ["Si", 0.6667, 0.1667, 0.172], ["Si", 0.8333, 0.5, 0.172], ["Si", 0.0, 0.8333, 0.172], ["Si", 0.0, 0.3333, 0.172], ["C", 1.0, 0.5, 0.1862], ["C", 0.1667, 0.8333, 0.1862], ["C", 0.0, 0.0, 0.1862], ["C", 0.1667, 0.3333, 0.1862], ["C", 0.3333, 0.6667, 0.1862], ["C", 0.3333, 0.1667, 0.1862], ["C", 0.5, 0.5, 0.1862], ["C", 0.6667, 0.8333, 0.1862], ["C", 0.5, 1.0, 0.1862], ["C", 0.6667, 0.3333, 0.1862], ["C", 0.8333, 0.6667, 0.1862], ["C", 0.8333, 0.1667, 0.1862], ["Si", 1.0, 0.5, 0.2294], ["Si", 0.1667, 0.8333, 0.2294], ["Si", 0.0, 0.0, 0.2294], ["Si", 0.1667, 0.3333, 0.2294], ["Si", 0.3333, 0.6667, 0.2294], ["Si", 0.3333, 0.1667, 0.2294], ["Si", 0.5, 0.5, 0.2294], ["Si", 0.6667, 0.8333, 0.2294], ["Si", 0.5, 1.0, 0.2294], ["Si", 0.6667, 0.3333, 0.2294], ["Si", 0.8333, 0.6667, 0.2294], ["Si", 0.8333, 0.1667, 0.2294], ["C", 0.1667, 0.6667, 0.2437], ["C", 0.3333, 0.0, 0.2437], ["C", 0.1667, 0.1667, 0.2437], ["C", 0.3333, 0.5, 0.2437], ["C", 0.5, 0.8333, 0.2437], ["C", 0.5, 0.3333, 0.2437], ["C", 0.6667, 0.6667, 0.2437], ["C", 0.8333, 0.0, 0.2437], ["C", 0.6667, 0.1667, 0.2437], ["C", 0.8333, 0.5, 0.2437], ["C", 0.0, 0.8333, 0.2437], ["C", 0.0, 0.3333, 0.2437], ["H", 0.1667, 0.6667, 0.2681], ["H", 0.3333, 0.0, 0.2681], ["H", 0.1667, 0.1667, 0.2681], ["H", 0.3333, 0.5, 0.2681], ["H", 0.5, 0.8333, 0.2681], ["H", 0.5, 0.3333, 0.2681], ["H", 0.6667, 0.6667, 0.2681], ["H", 0.8333, 0.0, 0.2681], ["H", 0.6667, 0.1667, 0.2681], ["H", 0.8333, 0.5, 0.2681], ["H", 0.0, 0.8333, 0.2681], ["H", 0.0, 0.3333, 0.2681], ["O", 0.9889, 0.0124, 0.9619], ["Zr", 0.0495, 0.389, 0.6912], ["O", 0.0977, 0.1368, 0.8977], ["O", 0.4851, 0.8322, 0.9099], ["O", 0.3382, 0.1924, 0.6607], ["O", 0.195, 0.7083, 0.7975], ["O", 0.0008, 0.3414, 0.9143], ["Zr", 0.5479, 0.2063, 0.7623], ["O", 0.5085, 0.0235, 0.6636], ["O", 0.15, 0.8066, 0.8497], ["O", 0.5081, 0.5219, 0.6613], ["O", 0.8043, 0.0067, 0.8456], ["O", 0.2299, 0.0419, 0.7101], ["O", 0.7083, 0.2136, 0.8545], ["Zr", 0.4387, 0.6345, 0.6947], ["O", 0.5994, 0.2462, 0.9056], ["O", 0.8726, 0.3159, 0.716], ["Zr", 0.2298, 0.3272, 0.8716], ["Zr", 0.3454, 0.8789, 0.9307], ["O", 0.086, 0.3715, 0.8544], ["O", 0.4893, 0.4987, 0.9619], ["O", 0.673, 0.7806, 0.8876], ["Zr", 0.9855, 0.6793, 0.9328], ["O", 0.9912, 0.0086, 0.6619], ["O", 0.9359, 0.9039, 0.727], ["Sn", 0.9008, 0.3136, 0.8347], ["O", 0.1056, 0.0916, 0.8389], ["O", 0.4259, 0.6827, 0.7653], ["O", 0.6507, 0.7188, 0.7128], ["O", 0.6553, 0.8143, 0.9614], ["O", 0.81, 0.6518, 0.6622], ["O", 0.3503, 0.1904, 0.9614], ["O", 0.7186, 0.1618, 0.7639], ["O", 0.924, 0.1964, 0.8025], ["Zr", 0.7893, 0.3026, 0.9265], ["Zr", 0.2231, 0.6465, 0.7548], ["O", 0.2257, 0.5424, 0.7124], ["O", 0.6604, 0.8356, 0.6607], ["O", 0.3276, 0.503, 0.9055], ["O", 0.8892, 0.7916, 0.8387], ["Sn", 0.3983, 0.4717, 0.7714], ["O", 0.1946, 0.9546, 0.7969], ["O", 0.2858, 0.9857, 0.9044], ["O", 0.7768, 0.0994, 0.9094], ["Zr", 0.1424, 0.9702, 0.8739], ["Zr", 0.3195, 0.9107, 0.6989], ["O", 0.1849, 0.8014, 0.7355], ["Zr", 0.1759, 0.5063, 0.9322], ["Zr", 0.938, 0.2278, 0.7561], ["O", 0.8554, 0.5052, 0.9079], ["Zr", 0.4943, 0.3353, 0.9306], ["O", 0.0748, 0.2273, 0.7168], ["O", 0.7413, 0.029, 0.7164], ["O", 0.675, 0.3403, 0.663], ["O", 0.1472, 0.3284, 0.9615], ["Zr", 0.125, 0.9638, 0.7524], ["O", 0.3395, 0.6672, 0.9618], ["O", 0.3349, 0.1677, 0.7599], ["Zr", 0.342, 0.904, 0.8203], ["O", 0.6074, 0.5378, 0.7708], ["O", 0.4328, 0.8055, 0.716], ["O", 0.998, 0.5052, 0.9622], ["O", 0.6687, 0.3384, 0.9617], ["O", 0.8452, 0.6722, 0.9637], ["O", 0.6214, 0.5502, 0.9133], ["O", 0.8166, 0.6039, 0.7244], ["O", 0.3491, 0.3528, 0.8351], ["O", 0.1936, 0.8408, 0.6616], ["O", 0.4168, 0.4339, 0.7142], ["O", 0.6657, 0.485, 0.853], ["Zr", 0.9693, 0.1413, 0.931], ["O", 0.3968, 0.2885, 0.89], ["O", 0.4907, 0.0017, 0.9629], ["O", 0.8365, 0.1881, 0.9633], ["O", 0.0653, 0.0991, 0.7766], ["O", 0.0121, 0.5026, 0.6601], ["Zr", 0.651, 0.9607, 0.8756], ["O", 0.3437, 0.671, 0.6593], ["Zr", 0.0069, 0.7031, 0.8156], ["Zr", 0.7673, 0.6579, 0.8783], ["O", 0.1752, 0.3333, 0.6616], ["O", 0.17, 0.6791, 0.9159], ["O", 0.9461, 0.782, 0.779], ["O", 0.9685, 0.8029, 0.8995], ["O", 0.4579, 0.9724, 0.7796], ["Zr", 0.2827, 0.1759, 0.8073], ["O", 0.3443, 0.0821, 0.8453], ["O", 0.6151, 0.3203, 0.7203], ["O", 0.4868, 0.9056, 0.8472], ["O", 0.9102, 0.4938, 0.8202], ["Zr", 0.7669, 0.7168, 0.7533], ["O", 0.0663, 0.4374, 0.7619], ["O", 0.5163, 0.2497, 0.8062], ["O", 0.5067, 0.0594, 0.7233], ["Sn", 0.6793, 0.1847, 0.6945], ["Zr", 0.5469, 0.275, 0.8574], ["Zr", 0.585, 0.9266, 0.7527], ["O", 0.8361, 0.1801, 0.6626], ["Zr", 0.6659, 0.5046, 0.6953], ["O", 0.7429, 0.894, 0.7753], ["Zr", 0.8249, 0.926, 0.693], ["Zr", 0.9095, 0.982, 0.8125], ["O", 0.1668, 0.8296, 0.9628], ["Zr", 0.2567, 0.2379, 0.6977], ["Zr", 0.5387, 0.6801, 0.9271]]}, "structure_after_r2scan": {"lattice_angstrom": [[9.228, 5.328, 0.0], [-9.228, 5.328, 0.0], [0.0, 0.0, 43.908]], "sites_fractional": [["Si", 0.0027, 0.5015, 0.6233], ["Si", 0.1726, 0.8351, 0.6255], ["Si", 0.0072, 0.0046, 0.6245], ["Si", 0.1701, 0.3348, 0.6236], ["Si", 0.3372, 0.6703, 0.6236], ["Si", 0.3382, 0.1707, 0.6233], ["Si", 0.5032, 0.5041, 0.6242], ["Si", 0.6718, 0.8353, 0.6251], ["Si", 0.5032, 0.0036, 0.6258], ["Si", 0.6717, 0.3356, 0.6238], ["Si", 0.8341, 0.6663, 0.6245], ["Si", 0.8356, 0.167, 0.625], ["C", 0.1696, 0.6686, 0.6099], ["C", 0.3374, 0.0025, 0.6105], ["C", 0.1707, 0.1691, 0.6094], ["C", 0.3359, 0.5021, 0.61], ["C", 0.505, 0.838, 0.6109], ["C", 0.505, 0.3373, 0.6101], ["C", 0.6689, 0.6691, 0.6098], ["C", 0.8379, 0.002, 0.6106], ["C", 0.6694, 0.1673, 0.6107], ["C", 0.8363, 0.5016, 0.6095], ["C", 0.0038, 0.835, 0.6115], ["C", 0.0019, 0.3329, 0.61], ["Si", 0.1671, 0.6672, 0.5669], ["Si", 0.3342, 0.0001, 0.5672], ["Si", 0.167, 0.167, 0.5666], ["Si", 0.3337, 0.5002, 0.5668], ["Si", 0.5012, 0.8346, 0.5673], ["Si", 0.5011, 0.3344, 0.5669], ["Si", 0.6669, 0.6672, 0.567], ["Si", 0.8342, 0.0003, 0.5672], ["Si", 0.667, 0.1664, 0.5672], ["Si", 0.8336, 0.5003, 0.5667], ["Si", 0.0007, 0.8335, 0.5675], ["Si", 0.0001, 0.3327, 0.5669], ["C", 0.1667, 0.5, 0.5526], ["C", 0.3333, 0.8333, 0.5526], ["C", 0.1667, 1.0, 0.5526], ["C", 0.3333, 0.3333, 0.5526], ["C", 0.5, 0.6667, 0.5526], ["C", 0.5, 0.1667, 0.5526], ["C", 0.6667, 0.5, 0.5526], ["C", 0.8333, 0.8333, 0.5526], ["C", 0.6667, 1.0, 0.5526], ["C", 0.8333, 0.3333, 0.5526], ["C", 0.0, 0.6667, 0.5526], ["C", 0.0, 0.1667, 0.5526], ["Si", 0.1667, 0.5, 0.5094], ["Si", 0.3333, 0.8333, 0.5094], ["Si", 0.1667, 1.0, 0.5094], ["Si", 0.3333, 0.3333, 0.5094], ["Si", 0.5, 0.6667, 0.5094], ["Si", 0.5, 0.1667, 0.5094], ["Si", 0.6667, 0.5, 0.5094], ["Si", 0.8333, 0.8333, 0.5094], ["Si", 0.6667, 1.0, 0.5094], ["Si", 0.8333, 0.3333, 0.5094], ["Si", 0.0, 0.6667, 0.5094], ["Si", 0.0, 0.1667, 0.5094], ["C", 0.1667, 0.6667, 0.4951], ["C", 0.3333, 0.0, 0.4951], ["C", 0.1667, 0.1667, 0.4951], ["C", 0.3333, 0.5, 0.4951], ["C", 0.5, 0.8333, 0.4951], ["C", 0.5, 0.3333, 0.4951], ["C", 0.6667, 0.6667, 0.4951], ["C", 0.8333, 0.0, 0.4951], ["C", 0.6667, 0.1667, 0.4951], ["C", 0.8333, 0.5, 0.4951], ["C", 0.0, 0.8333, 0.4951], ["C", 0.0, 0.3333, 0.4951], ["Si", 0.1667, 0.6667, 0.4521], ["Si", 0.3333, 0.0, 0.4521], ["Si", 0.1667, 0.1667, 0.4521], ["Si", 0.3333, 0.5, 0.4521], ["Si", 0.5, 0.8333, 0.4521], ["Si", 0.5, 0.3333, 0.4521], ["Si", 0.6667, 0.6667, 0.4521], ["Si", 0.8333, 0.0, 0.4521], ["Si", 0.6667, 0.1667, 0.4521], ["Si", 0.8333, 0.5, 0.4521], ["Si", 0.0, 0.8333, 0.4521], ["Si", 0.0, 0.3333, 0.4521], ["C", 1.0, 0.5, 0.4379], ["C", 0.1667, 0.8333, 0.4379], ["C", 0.0, 0.0, 0.4379], ["C", 0.1667, 0.3333, 0.4379], ["C", 0.3333, 0.6667, 0.4379], ["C", 0.3333, 0.1667, 0.4379], ["C", 0.5, 0.5, 0.4379], ["C", 0.6667, 0.8333, 0.4379], ["C", 0.5, 1.0, 0.4379], ["C", 0.6667, 0.3333, 0.4379], ["C", 0.8333, 0.6667, 0.4379], ["C", 0.8333, 0.1667, 0.4379], ["Si", 1.0, 0.5, 0.3947], ["Si", 0.1667, 0.8333, 0.3947], ["Si", 0.0, 0.0, 0.3947], ["Si", 0.1667, 0.3333, 0.3947], ["Si", 0.3333, 0.6667, 0.3947], ["Si", 0.3333, 0.1667, 0.3947], ["Si", 0.5, 0.5, 0.3947], ["Si", 0.6667, 0.8333, 0.3947], ["Si", 0.5, 1.0, 0.3947], ["Si", 0.6667, 0.3333, 0.3947], ["Si", 0.8333, 0.6667, 0.3947], ["Si", 0.8333, 0.1667, 0.3947], ["C", 0.1667, 0.6667, 0.3804], ["C", 0.3333, 0.0, 0.3804], ["C", 0.1667, 0.1667, 0.3804], ["C", 0.3333, 0.5, 0.3804], ["C", 0.5, 0.8333, 0.3804], ["C", 0.5, 0.3333, 0.3804], ["C", 0.6667, 0.6667, 0.3804], ["C", 0.8333, 0.0, 0.3804], ["C", 0.6667, 0.1667, 0.3804], ["C", 0.8333, 0.5, 0.3804], ["C", 0.0, 0.8333, 0.3804], ["C", 0.0, 0.3333, 0.3804], ["H", 0.1667, 0.6667, 0.356], ["H", 0.3333, 0.0, 0.356], ["H", 0.1667, 0.1667, 0.356], ["H", 0.3333, 0.5, 0.356], ["H", 0.5, 0.8333, 0.356], ["H", 0.5, 0.3333, 0.356], ["H", 0.6667, 0.6667, 0.356], ["H", 0.8333, 0.0, 0.356], ["H", 0.6667, 0.1667, 0.356], ["H", 0.8333, 0.5, 0.356], ["H", 0.0, 0.8333, 0.356], ["H", 0.0, 0.3333, 0.356], ["Si", 0.9958, 0.4976, 0.0003], ["Si", 0.1634, 0.8318, 0.0004], ["Si", 0.995, 0.9986, 0.9991], ["Si", 0.1601, 0.3281, 0.9994], ["Si", 0.3321, 0.6643, 0.0], ["Si", 0.3313, 0.1665, 0.9988], ["Si", 0.4949, 0.4963, 0.9995], ["Si", 0.6624, 0.828, 0.9988], ["Si", 0.4961, 0.9982, 0.9999], ["Si", 0.6632, 0.3318, 0.9995], ["Si", 0.8303, 0.665, 0.0004], ["Si", 0.8289, 0.1663, 0.0003], ["C", 0.1647, 0.6646, 0.0139], ["C", 0.3299, 0.9993, 0.0139], ["C", 0.1637, 0.1643, 0.0134], ["C", 0.3285, 0.4963, 0.0137], ["C", 0.4978, 0.8314, 0.0137], ["C", 0.4978, 0.3321, 0.0139], ["C", 0.6627, 0.6632, 0.014], ["C", 0.8282, 0.9976, 0.0134], ["C", 0.6628, 0.1654, 0.014], ["C", 0.8301, 0.4976, 0.0142], ["C", 0.9973, 0.8332, 0.014], ["C", 0.9968, 0.3319, 0.0144], ["Si", 0.1665, 0.6661, 0.0572], ["Si", 0.3325, 0.0001, 0.057], ["Si", 0.1662, 0.1661, 0.0568], ["Si", 0.3322, 0.4991, 0.057], ["Si", 0.4997, 0.8329, 0.057], ["Si", 0.4998, 0.3332, 0.057], ["Si", 0.6658, 0.6659, 0.057], ["Si", 0.8321, 0.9992, 0.0568], ["Si", 0.6659, 0.1665, 0.0571], ["Si", 0.8325, 0.4992, 0.0572], ["Si", 0.9997, 0.8338, 0.0571], ["Si", 0.9996, 0.3332, 0.0573], ["C", 0.1667, 0.5, 0.0716], ["C", 0.3333, 0.8333, 0.0716], ["C", 0.1667, 1.0, 0.0716], ["C", 0.3333, 0.3333, 0.0716], ["C", 0.5, 0.6667, 0.0716], ["C", 0.5, 0.1667, 0.0716], ["C", 0.6667, 0.5, 0.0716], ["C", 0.8333, 0.8333, 0.0716], ["C", 0.6667, 1.0, 0.0716], ["C", 0.8333, 0.3333, 0.0716], ["C", 0.0, 0.6667, 0.0716], ["C", 0.0, 0.1667, 0.0716], ["Si", 0.1667, 0.5, 0.1147], ["Si", 0.3333, 0.8333, 0.1147], ["Si", 0.1667, 1.0, 0.1147], ["Si", 0.3333, 0.3333, 0.1147], ["Si", 0.5, 0.6667, 0.1147], ["Si", 0.5, 0.1667, 0.1147], ["Si", 0.6667, 0.5, 0.1147], ["Si", 0.8333, 0.8333, 0.1147], ["Si", 0.6667, 1.0, 0.1147], ["Si", 0.8333, 0.3333, 0.1147], ["Si", 0.0, 0.6667, 0.1147], ["Si", 0.0, 0.1667, 0.1147], ["C", 0.1667, 0.6667, 0.1291], ["C", 0.3333, 0.0, 0.1291], ["C", 0.1667, 0.1667, 0.1291], ["C", 0.3333, 0.5, 0.1291], ["C", 0.5, 0.8333, 0.1291], ["C", 0.5, 0.3333, 0.1291], ["C", 0.6667, 0.6667, 0.1291], ["C", 0.8333, 0.0, 0.1291], ["C", 0.6667, 0.1667, 0.1291], ["C", 0.8333, 0.5, 0.1291], ["C", 0.0, 0.8333, 0.1291], ["C", 0.0, 0.3333, 0.1291], ["Si", 0.1667, 0.6667, 0.172], ["Si", 0.3333, 0.0, 0.172], ["Si", 0.1667, 0.1667, 0.172], ["Si", 0.3333, 0.5, 0.172], ["Si", 0.5, 0.8333, 0.172], ["Si", 0.5, 0.3333, 0.172], ["Si", 0.6667, 0.6667, 0.172], ["Si", 0.8333, 0.0, 0.172], ["Si", 0.6667, 0.1667, 0.172], ["Si", 0.8333, 0.5, 0.172], ["Si", 0.0, 0.8333, 0.172], ["Si", 0.0, 0.3333, 0.172], ["C", 1.0, 0.5, 0.1862], ["C", 0.1667, 0.8333, 0.1862], ["C", 0.0, 0.0, 0.1862], ["C", 0.1667, 0.3333, 0.1862], ["C", 0.3333, 0.6667, 0.1862], ["C", 0.3333, 0.1667, 0.1862], ["C", 0.5, 0.5, 0.1862], ["C", 0.6667, 0.8333, 0.1862], ["C", 0.5, 1.0, 0.1862], ["C", 0.6667, 0.3333, 0.1862], ["C", 0.8333, 0.6667, 0.1862], ["C", 0.8333, 0.1667, 0.1862], ["Si", 1.0, 0.5, 0.2294], ["Si", 0.1667, 0.8333, 0.2294], ["Si", 0.0, 0.0, 0.2294], ["Si", 0.1667, 0.3333, 0.2294], ["Si", 0.3333, 0.6667, 0.2294], ["Si", 0.3333, 0.1667, 0.2294], ["Si", 0.5, 0.5, 0.2294], ["Si", 0.6667, 0.8333, 0.2294], ["Si", 0.5, 1.0, 0.2294], ["Si", 0.6667, 0.3333, 0.2294], ["Si", 0.8333, 0.6667, 0.2294], ["Si", 0.8333, 0.1667, 0.2294], ["C", 0.1667, 0.6667, 0.2437], ["C", 0.3333, 0.0, 0.2437], ["C", 0.1667, 0.1667, 0.2437], ["C", 0.3333, 0.5, 0.2437], ["C", 0.5, 0.8333, 0.2437], ["C", 0.5, 0.3333, 0.2437], ["C", 0.6667, 0.6667, 0.2437], ["C", 0.8333, 0.0, 0.2437], ["C", 0.6667, 0.1667, 0.2437], ["C", 0.8333, 0.5, 0.2437], ["C", 0.0, 0.8333, 0.2437], ["C", 0.0, 0.3333, 0.2437], ["H", 0.1667, 0.6667, 0.2681], ["H", 0.3333, 0.0, 0.2681], ["H", 0.1667, 0.1667, 0.2681], ["H", 0.3333, 0.5, 0.2681], ["H", 0.5, 0.8333, 0.2681], ["H", 0.5, 0.3333, 0.2681], ["H", 0.6667, 0.6667, 0.2681], ["H", 0.8333, 0.0, 0.2681], ["H", 0.6667, 0.1667, 0.2681], ["H", 0.8333, 0.5, 0.2681], ["H", 0.0, 0.8333, 0.2681], ["H", 0.0, 0.3333, 0.2681], ["O", 0.9847, 0.0058, 0.9619], ["Zr", 0.0239, 0.3676, 0.69], ["O", 0.0906, 0.1214, 0.8966], ["O", 0.4781, 0.8167, 0.9109], ["O", 0.3366, 0.1798, 0.6604], ["O", 0.1504, 0.6637, 0.7975], ["O", 0.9903, 0.3297, 0.9146], ["Zr", 0.5529, 0.2251, 0.7633], ["O", 0.5049, 0.0135, 0.6646], ["O", 0.1113, 0.7724, 0.8473], ["O", 0.5036, 0.5115, 0.6619], ["O", 0.7901, 0.9909, 0.8441], ["O", 0.2176, 0.0147, 0.7136], ["O", 0.6786, 0.1639, 0.855], ["Zr", 0.407, 0.5951, 0.6947], ["O", 0.5891, 0.2271, 0.9058], ["O", 0.8439, 0.2968, 0.7153], ["Zr", 0.225, 0.3168, 0.8721], ["Zr", 0.3395, 0.8642, 0.9323], ["O", 0.0546, 0.3166, 0.8541], ["O", 0.4841, 0.4894, 0.962], ["O", 0.6664, 0.764, 0.8883], ["Zr", 0.9788, 0.6672, 0.9335], ["O", 0.02, 0.0232, 0.6625], ["O", 0.9044, 0.8663, 0.7255], ["Sn", 0.8684, 0.242, 0.8342], ["O", 0.0717, 0.027, 0.8371], ["O", 0.3727, 0.5767, 0.7683], ["O", 0.6003, 0.6349, 0.7167], ["O", 0.6515, 0.8066, 0.9616], ["O", 0.8175, 0.65, 0.6612], ["O", 0.3437, 0.1805, 0.9617], ["O", 0.6903, 0.1463, 0.7672], ["O", 0.9035, 0.1492, 0.7983], ["Zr", 0.7797, 0.2877, 0.9269], ["Zr", 0.206, 0.6094, 0.7572], ["O", 0.1986, 0.5224, 0.7113], ["O", 0.6846, 0.8398, 0.6626], ["O", 0.3135, 0.4855, 0.9047], ["O", 0.8388, 0.7339, 0.8356], ["Sn", 0.4027, 0.419, 0.7581], ["O", 0.2364, 0.9513, 0.7867], ["O", 0.2801, 0.9685, 0.9047], ["O", 0.7684, 0.0821, 0.9087], ["Zr", 0.1305, 0.9507, 0.8762], ["Zr", 0.3104, 0.8804, 0.7001], ["O", 0.1722, 0.7637, 0.7342], ["Zr", 0.1669, 0.494, 0.9328], ["Zr", 0.9041, 0.1965, 0.7537], ["O", 0.8415, 0.4938, 0.9085], ["Zr", 0.4841, 0.3171, 0.9306], ["O", 0.0236, 0.1757, 0.7128], ["O", 0.7384, 0.0183, 0.7208], ["O", 0.6747, 0.3343, 0.6617], ["O", 0.1424, 0.3214, 0.9617], ["Zr", 0.0966, 0.9071, 0.7524], ["O", 0.3336, 0.6593, 0.9616], ["O", 0.3341, 0.2137, 0.7632], ["Zr", 0.3105, 0.8597, 0.8218], ["O", 0.6027, 0.4675, 0.7682], ["O", 0.4264, 0.7723, 0.7206], ["O", 0.9936, 0.4988, 0.9622], ["O", 0.6614, 0.3296, 0.9614], ["O", 0.8397, 0.6655, 0.9635], ["O", 0.6005, 0.527, 0.9126], ["O", 0.8184, 0.5823, 0.7233], ["O", 0.3139, 0.3189, 0.8314], ["O", 0.1923, 0.8376, 0.6624], ["O", 0.3463, 0.3806, 0.7137], ["O", 0.6541, 0.4484, 0.8544], ["Zr", 0.9603, 0.128, 0.9308], ["O", 0.3836, 0.2653, 0.8885], ["O", 0.4859, 0.9937, 0.963], ["O", 0.8311, 0.1782, 0.9629], ["O", 0.0499, 0.0414, 0.7777], ["O", 0.0017, 0.4913, 0.6602], ["Zr", 0.6325, 0.9363, 0.8761], ["O", 0.3474, 0.6769, 0.6607], ["Zr", 0.9593, 0.6345, 0.8178], ["Zr", 0.7499, 0.6284, 0.8794], ["O", 0.1692, 0.3306, 0.6617], ["O", 0.1617, 0.6664, 0.9159], ["O", 0.9306, 0.7362, 0.7791], ["O", 0.9544, 0.7841, 0.8985], ["O", 0.4317, 0.8755, 0.7837], ["Zr", 0.2517, 0.1344, 0.8084], ["O", 0.32, 0.0455, 0.8449], ["O", 0.5901, 0.3075, 0.7172], ["O", 0.4561, 0.8665, 0.8494], ["O", 0.8786, 0.4247, 0.8194], ["Zr", 0.7514, 0.6795, 0.7517], ["O", 0.0449, 0.4014, 0.7596], ["O", 0.5006, 0.214, 0.8069], ["O", 0.4907, 0.0399, 0.726], ["Sn", 0.6517, 0.1744, 0.6939], ["Zr", 0.5301, 0.2401, 0.8577], ["Zr", 0.5735, 0.9071, 0.7541], ["O", 0.8332, 0.1648, 0.6633], ["Zr", 0.6767, 0.5045, 0.6911], ["O", 0.7143, 0.8423, 0.7746], ["Zr", 0.8457, 0.9566, 0.6927], ["Zr", 0.88, 0.9307, 0.8125], ["O", 0.1607, 0.8207, 0.9628], ["Zr", 0.2118, 0.1828, 0.6927], ["Zr", 0.5336, 0.6681, 0.9288]]}, "definitions": "The barrier for holes is the channel's valence edge less the insulator's, and that for electrons is the insulator's conduction edge less the channel's. By our own rule, the glass's valence edge passes over one filled level for every 20 anions, which in oxides usually puts it 0.2 to 0.7 eV under the highest, and with nitrogen can put it further. Its conduction edge passes over up to as many empty levels that are spread over fewer than ten atoms.", "run_times": ["r²SCAN and HSE06 on the channel's crystal (8 atoms): 8 s on 16 vCPUs (Intel Xeon).", "melt, quench and vibrations of the glass with PET-MAD, 6 runs (99 atoms): 1,696 to 2,419 s each on 4 vCPUs (AMD EPYC).", "r²SCAN relaxation of the glass in the DFT code, 6 runs (99 atoms): 115 to 508 s each on 16 vCPUs (AMD EPYC, Intel Xeon).", "levels of the glass in the DFT code, once with HSE06 and twice with dielectric-dependent PBE0, 6 runs (99 atoms): 220 to 436 s each on 16 vCPUs (AMD EPYC, Intel Xeon).", "melt and quench of the insulator on the channel with PET-MAD, 10 runs (273 atoms): 1,148 to 1,526 s each on 16 vCPUs (AMD EPYC).", "r²SCAN relaxation of the stack in the DFT code, 10 runs (369 atoms): 301 to 759 s each on 16 vCPUs (Intel Xeon)."]}